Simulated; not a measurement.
{"formula": "Hf2NiRuSb2", "space_group": "I-42d", "property": "quasiparticle band gap", "method": {"name": "G₀W₀ from r²SCAN with the DFT code's correction for the incomplete basis, without phonons or spin–orbit coupling, but for the values that name the coupling", "program": "The DFT code, with the basis correction from", "known_error": "In our tests on 9 compounds of Fe, Co or Ni, G₀W₀ from r²SCAN with the basis correction and the self-energy's diagonal alone missed 9 measured band gaps by 0.3 eV on average (by 35% in the median) and by 0.4 at worst, and was too wide in 8 and too narrow in 1. Spin–orbit coupling was included in 7 of those tests."}, "notes": ["If the gap lies between d levels of Ni, it is among the least sure in GW, and can change by over 0.5 eV with the functional that GW starts from.", "For the gap with spin–orbit coupling, each band edge is moved as the coupling moves it in r²SCAN.", "Coordinates of k are in the reciprocal axes of the conventional cell."], "structure": {"cell": {"a": 6.184, "c": 12.343}, "sites": [["Hf", "8d", 0.2479, 0.25, 0.125], ["Ni", "4a", 0, 0, 0], ["Ru", "4b", 0, 0, 0.5], ["Sb", "8d", 0.7551, 0.25, 0.125]], "relaxed_in": "r²SCAN", "starting_structure": "a calculated one from the Open Quantum Materials Database"}, "values": {"band_gap_eV": 0.74, "gap_type": "indirect", "valence_top_at": "Γ", "conduction_bottom_at": "near k = (0, 0, 0.78)", "least_direct_gap_eV": 1.03, "least_direct_gap_at": "Γ", "numerical_error_eV": 0.25, "quasiparticle_weight_at_valence_top": 0.77, "quasiparticle_weight_at_conduction_bottom": 0.74, "gap_between_the_same_states_in_r²SCAN_eV": 0.57, "gap_between_the_same_states_with_bare_exchange_eV": 3.5, "band_gap_with_spin_orbit_eV": 0.74, "least_direct_gap_with_spin_orbit_eV": 1.03}, "ground_state": {"method": "r²SCAN", "program": "dft", "energy_above_hull_meV_per_atom": 0, "band_gap_eV": 0.58, "band_gap_with_spin_orbit_eV": 0.58, "magnetic_order": "none"}, "notes_on_the_results": {"notes": ["On 64 k-points, with the screening and the empty bands cut off at 100 eV, G₀W₀'s gap is an unconverged 0.98 eV between the final edge states. Extrapolating the mesh, from 32 and 64 points, changes that by 0.00 eV. The DFT code's own correction for the incomplete basis, taken from two further runs on that finer mesh, one without it and one with it and with the program's own choice of bands and screening cutoff, changes it by −0.23 eV. An edge lies between the mesh's points, where the correction is interpolated. The numerical error is about ±0.25 eV, mostly from the basis. The basis's share of that error isn't measured for this crystal, but is taken as 40% of the correction, and at least 0.25 eV.", "The compact d levels of Ni and Ru converge very slowly with the basis in GW, so where they form a band edge, the gap rests on the DFT code's correction for that basis, and may be off by a few tenths of an eV. Its accuracy isn't established for Ru, where the error may be larger.", "Spin–orbit coupling changes r²SCAN's gap by under 0.02 eV.", "As is usual, this G₀W₀ takes only the self-energy's diagonal, and linearises the quasiparticle equation. The weights Z are from the runs without the basis correction.", "The DFT code gives the quasiparticle levels and their correction for the basis, and our own scripts extrapolate them in k-points and interpolate them onto a denser mesh of k-points."]}, "run_times": {"this_property": ["G₀W₀@r²SCAN quasiparticle energies with their ground state, 2 runs (12 atoms, 652 bands, 100 eV screening cutoff): 27 s (32 k-points) and 53 s (4×4×4 k-mesh) on 16 vCPUs (AMD EPYC).", "r²SCAN single point with band energies, 2 runs (12 atoms, 5×5×5 k-mesh): 30 s (bands at 8 k-points) and 37 s (bands at 3 k-points) on 4 vCPUs.", "G₀W₀@r²SCAN quasiparticle energies without the basis correction, with their ground state (12 atoms, 4×4×4 k-mesh, 652 bands, 100 eV screening cutoff): 6.3 min on 16 vCPUs (Intel Xeon).", "G₀W₀@r²SCAN quasiparticle energies with the basis correction, with their ground state (12 atoms, 4×4×4 k-mesh, 462 bands, 100 eV screening cutoff): 5.6 min on 16 vCPUs (Intel Xeon).", "r²SCAN+SOC single point with band energies (12 atoms, 75 k-points, with a search for the band edges over many further k-points): 34 s on 16 vCPUs (Intel Xeon).", "Together these used 3.7 vCPU-hours."]}}